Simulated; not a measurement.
{"formula": "CaCrFeC2", "space_group": "I-4m2", "property": "magnetocrystalline anisotropy and orbital moments", "method": {"name": "r²SCAN with spin–orbit coupling, in the projected form, by second variation, summed by tetrahedra", "program": "dft", "known_error": "On 20 ferromagnetic metals in our tests, given their measured structures and orders, it had the measured easy direction for 16 and the anisotropy constant within a factor of two for 10, but another order can reverse its sign. r²SCAN has no unique form for spins that can tilt. On 60 random magnets with small cells, in the DFT code but with smearing, older PAW data and coarser k-meshes, the spin–orbit part in its multicollinear form, which we trust less, differed from the projected form's by a median of 21%, and had the other sign for 6. In the projected form, second variation came within 10% of self-consistent runs for 56 of the 58 of those that had both."}, "notes": ["The anisotropy is for 0 K, and includes the dipolar energy. We haven't tested the orbital moments against measurements.", "The remaining notes are on the crystal's structure and ground state.", "r²SCAN puts the magnetic metals Cr, Fe and Co too low in energy beside many of their compounds, so one that has been made can seem unstable, most of all where that element is among its competing phases.", "r²SCAN can give a metal moments that are too large, or that the real one lacks, and can choose the wrong order."], "values": {"anisotropy_constant_MJ_per_m3": 0.49, "anisotropy_energy_meV_per_magnetic_atom": 0.096, "easy_axis": "c", "direction_is_clear_of_the_k_point_error": true, "orbital_moments_μB": {"spins along c": {"Cr": 0.014, "Fe": 0.024}, "spins along a": {"Cr": -0.01, "Fe": 0.044}}}, "structure": {"cell": {"a": 3.502, "c": 10.18}, "sites": [["Ca", "2a", 0, 0, 0], ["Cr", "2c", 0, 0.5, 0.25], ["Fe", "2d", 0, 0.5, 0.75], ["C", "4e", 0, 0, 0.3354]], "relaxed_in": "r²SCAN", "starting_structure": "a calculated one from the Alexandria database"}, "ground_state": {"method": "r²SCAN", "program": "dft", "energy_above_hull_meV_per_atom": 130, "magnetic_order": "antiferromagnetic"}, "notes_on_the_results": {"notes": ["In the calculated order, spins are parallel out to 4.95 Å, and opposed in all of the Cr–Fe pairs at 5.09 Å and in none at 5.54 Å. The real crystal's pattern can be another.", "Spin–orbit coupling is added to the collinear state by second variation. In r²SCAN the spin moments within atomic spheres are Cr ±1.17, Fe ±1.48, C ±0.11 μB. The magnetic atoms are taken to be those of Cr and Fe.", "The easy axis is c. Spins at right angles to it, along a, cost 0.096 meV per magnetic atom more, so K = 0.49 MJ/m³, to within about 0.03 from the k-points and how they are summed.", "In meV per magnetic atom, the energy along a less that along c is made of +0.142 from spin–orbit coupling in second variation with smearing, +0.001 from removing the smearing and −0.047 from the dipolar fields between the atoms (without a sample's shape). Half the change in each element's spin–orbit energy is Ca +0.001, Cr +0.109, Fe +0.030, C +0.001. That splits what two elements cause together equally between them, and would add up to the first part if second order were exact.", "Orbital moments are means over a site's atoms, projected on orthogonalised (Löwdin) atomic orbitals, in second variation, and positive where parallel to the atom's spin.", "The dipolar part is summed over the spin density of the run without spin–orbit coupling. It leaves out each atom's field on itself, taking an atom to be all the points that lie nearest to it. With touching spheres as the atoms, it would be −0.044 meV per magnetic atom, in place of −0.047.", "In its projected form, r²SCAN sees the spin density only along the direction that is being tested, so a tilt of the spins away from that direction has no exchange field.", "The finest k-mesh has 2,304 points. The directions' energies are summed on it by tetrahedra, which have no smearing but converge more slowly with the k-mesh. The density, the spin and orbital moments and the elements' shares have a Gaussian smearing of 0.1 eV. The PAW data and the cutoff, of 561 eV, are the defaults of the DFT code."]}, "run_times": {"this_property": ["r²SCAN single point (10 atoms, 288 k-points, spin-polarised): 23 s on 4 vCPUs (Intel Xeon).", "NumPy and SciPy, dipolar sum over the spin density: 4 s on 4 vCPUs (Intel Xeon).", "r²SCAN single point with force-theorem magnetic anisotropy, continued from the converged state (10 atoms, 288 k-points, 2,304-point k-mesh for the non-self-consistent bands, spin-polarised): 4.0 min on 4 vCPUs (Intel Xeon).", "Together these used 18 vCPU-minutes."]}}